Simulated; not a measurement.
{"formula": "Bi4NbO8Br", "space_group": "Pbcn", "property": "point defect", "of": {"defect": "O vacancy", "site": ["O", "8d", 0.094, 0.4303, 0.8141]}, "method": {"name": "DD-RSH-CAM supercell at one k-point, with the atoms held where r²SCAN left them after a search in PBEsol, and corrected for its size", "program": "VASP 6.6.1, with our DFT code for the band gap and the permittivities, and pydefect 0.10.1 for the correction", "known_error": "Seven anion vacancies' levels were 0.2 eV from measured ones on average."}, "notes": ["The exact exchange is cut off at 9.5 Å, the radius of a sphere of the supercell's volume, but the nearest images lie only 11.2 Å apart. A bond's or an ion's electrons spread over an Å or two, so they partly exchange with their own copies, which lowers the valence band, and can put a level in DD-RSH-CAM too high in the gap by perhaps 0.2 eV.", "The remaining notes are on the crystal's structure and ground state.", "With spin–orbit coupling a gap in r²SCAN is usually too narrow, so it needn't be nearer the real one than the gap without."], "caution": "Some of these results are doubtful; see the notes after them.", "structure": {"cell": {"a": 5.52, "b": 5.577, "c": 29.411}, "sites": [["Bi", "8d", 0.0095, 0.4906, 0.0725], ["Bi", "8d", 0.0224, 0.0599, 0.8405], ["Nb", "4c", 0, 0.5049, 0.25], ["O", "8d", 0.094, 0.4303, 0.8141], ["O", "8d", 0.2426, 0.2538, 0.6096], ["O", "8d", 0.2481, 0.2035, 0.7357], ["O", "8d", 0.2498, 0.2444, 0.8918], ["Br", "4a", 0, 0, 0]], "relaxed_in": "r²SCAN", "starting_structure": "a calculated one from the Materials Project"}, "values": {"stable_charges": null, "transition_levels": null}, "ground_state": {"method": "r²SCAN", "program": "our DFT code", "energy_above_hull_meV_per_atom": 0, "magnetic_order": "none"}, "notes_on_the_results": {"notes": ["By its imaginary polar vibration the perfect crystal would distort at 0 K, and these numbers are for the undistorted form.", "Charges from +2 to 0 were calculated, in a supercell of 224 atoms whose images lie 11.2 Å apart. There, at one mean-value k-point, away from Γ, VASP relaxed ten defect structures with PBEsol, and then, with r²SCAN, the best at each charge that the defect held. A relaxation stops, often at its first step in the second functional, once it is predicted to gain under 4 meV more in the first or 8 meV in the second, and that gain is counted. One that runs out of steps may have up to 50 meV left. The size correction (after Kumagai and Oba) uses a static permittivity taken as 29 to 42 by axis. In our DFT code's perturbation theory with r²SCAN a polar vibration is imaginary, at 43i cm⁻¹, so the crystal has no static permittivity of its own, and that vibration is taken as real and very soft. Of three sites it is on the one that is lowest at a charge of +2, by 0.11 and 0.44 eV in PBEsol. Its other charges were started only there, and on another site its levels may differ. Of the four sites that O has, only three were calculated.", "VASP then ran DD-RSH-CAM on three of the defect's structures and on the perfect cell, with the atoms held. Those are the states that were stable in r²SCAN or might become so, and the hybrid hasn't tested any other charge. The valence-band top is the perfect cell's highest level, moved by r²SCAN's step from its k-point to the true top, and the gap of 3.3 eV is DD-RSH-CAM's by our DFT code. These values leave out spin–orbit coupling, which narrows the ground state's gap by 0.24 eV. DD-RSH-CAM's share of exact exchange falls from 100% at short range to 17% at long range, which is the inverse of the crystal's electronic permittivity, and is half way between at 0.4 Å. Where a band edge is made of d levels whose shell isn't full, DD-RSH-CAM's gap can be far too wide: by 1 to 3 eV in the monoxides from MnO to NiO (Liu et al., 2020, J. Phys.: Condens. Matter 32, 015502). In our tests it is 0.7 eV too wide in TiO₂, whose shell is empty, and in LiCoO₂, whose cobalt has no moment, it is 6.5 eV where HSE06 gives 4.2.", "Its levels in DD-RSH-CAM aren't settled, since the exact exchange reaches too far for a supercell of this shape.", "Counting from the valence-band top, the study from r²SCAN's energies, in HSE06's gap of 2.8 eV, has (+2/+1) shallow, about 0.016 eV from the conduction-band bottom by a hydrogen-like model; (+1/0) shallow, under 0.01 eV from the conduction-band bottom by a hydrogen-like model.", "These further numbers aren't settled. By DD-RSH-CAM's own states, at +2, +1 and 0, the charge is +2 throughout the gap.", "The remaining notes are on the crystal's structure and ground state.", "The crystal's relaxation began in space group Pna2_1 with 56 atoms in the primitive cell, and ended within 0.03 Å of the higher symmetry of space group Pbcn.", "The ground state's band edges weren't searched for again with spin–orbit coupling, so its gap with that may be too wide.", "Without spin–orbit coupling, a wide gap in r²SCAN of an oxide of Bi is typically within about 10% of the measured edge of absorption."]}, "run_times": {"this_property": ["Our DFT code, r²SCAN DFPT permittivity and Born charges with their ground state (56 atoms, 25 k-points, further k-points of its own for the field's response): 2.3 min on 16 vCPUs (AMD EPYC).", "Our DFT code, RPA@r²SCAN dielectric matrix at one q-point with its ground state (56 atoms, 2 k-points, 3,777 empty bands, 100 eV screening cutoff): 5.6 min on 16 vCPUs (AMD EPYC).", "Our DFT code, DD-RSH-CAM single point (56 atoms, 12 k-points): 7.0 min on 32 vCPUs (Intel Xeon).", "Our DFT code, DD-RSH-CAM's screened stand-in single point with band energies (56 atoms, 12 k-points, bands at 2 k-points): 9.9 min on 32 vCPUs (Intel Xeon).", "Our DFT code, r²SCAN single point, 2 runs (56 atoms): 14 s (18 k-points) and 39 s (48 k-points) on 16 vCPUs (AMD EPYC).", "Our DFT code, HSE06 single point with band energies (56 atoms, 12 k-points, bands at 2 k-points): 5.7 min on 32 vCPUs (AMD EPYC).", "Our DFT code, r²SCAN single point with band energies (56 atoms, 30 k-points, bands at 4 k-points): 25 s on 16 vCPUs (AMD EPYC).", "Our DFT code, r²SCAN DFPT Γ-point phonons, permittivity and Born charges with their ground state (56 atoms, 25 k-points, further k-points of its own for the field's response): 8.0 min on 16 vCPUs (AMD EPYC).", "pydefect, finite-size charge corrections, 9 runs: 3 to 5 s each on 4 vCPUs (AMD EPYC), summing to 36 s.", "Its runs, timed or not, include those on the perfect crystal, and the semilocal search for the defect's structures."]}}